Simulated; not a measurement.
{"formula": "Sr2PdPt3Si4", "space_group": "P-4m2", "property": "relaxed structure and formation energy", "method": {"name": "r²SCAN", "program": "dft", "known_error": "On alloys and other crystals with few anions or none in our tests, it missed measured formation enthalpies by 0.05 eV per atom and volumes by 1.5% on average. Its competing phases and elements may have used one too. Put on one zero, their energies agreed within 0.13 meV per atom in nine of ten, but about one magnetic run in fifty ended in another state."}, "notes": ["A learned potential took the relaxation's first steps, and DFT finished it. No distortion of lower symmetry was looked for, except any that an order of spins or orbitals brings, so the crystal may be unstable against one.", "The values with spin–orbit coupling rest on a further run, with no atom moved. All the others leave it out.", "The hull is built from a list of measured and predicted phases of these elements, in the same method. Most of those were relaxed by a learned potential and then loosely by DFT, which in a few left the potential's cell as it was.", "In our tests the cohesive energies of 22 transition metals missed by 0.4 eV per atom on average, and a compound carries its elements' errors in proportion.", "The states at the Fermi level are averaged over about 0.1 eV.", "A label such as Pt1 counts that element's sites, in the structure's order.", "The formation energy is relative to fcc Sr (ferromagnetic in r²SCAN, unlike the real metal; the moments lower that metal by about 8 meV per Sr atom), fcc Pd (ferromagnetic in r²SCAN, unlike the real metal; the moments lower that metal by about 10 meV per Pd atom), fcc Pt and diamond Si.", "Our list of phases has no other structure of this formula, so none was compared."], "values": {"formation_energy_eV_per_atom": -0.942, "energy_above_hull_meV_per_atom": 1, "cohesive_energy_eV_per_atom": 5.28, "band_gap_eV": 0.0, "states_at_fermi_level_per_eV_per_atom": 0.42, "unenhanced_sommerfeld_coefficient_mJ_per_K2_per_mol_of_atoms": 0.99, "density_g_per_cm3": 8.87, "volume_Å3_per_atom": 18.34, "magnetic_order": "none", "formation_energy_with_spin_orbit_eV_per_atom": -0.933, "band_gap_with_spin_orbit_eV": 0.0, "states_at_fermi_level_with_spin_orbit_per_eV_per_atom": 0.42, "dimensions_of_bonding": 3, "is_polar": false, "nearest_neighbours_Å": {"Pt–Si": 2.47, "Pd–Si": 2.49, "Sr–Si": 3.25}, "neighbours": {"Sr": "8 Si (4 at 3.25 and 4 at 3.30 Å), 6 Pt (4 at 3.28 and 2 at 3.31 Å) and 2 Pd at 3.31 Å [1 more Si at 3.76 Å]", "Pd": "4 Si at 2.49 Å, 4 Pt at 3.04 Å and 4 Sr at 3.31 Å", "Pt1": "4 Si at 2.49 Å, 4 Pd at 3.04 Å and 4 Sr at 3.31 Å", "Pt2": "5 Si (4 at 2.47 and 1 at 2.50 Å) and 4 Sr at 3.28 Å", "Si1 and Si2": "4 Pt at 2.47 Å, 4 Si at 3.04 Å and 4 Sr at 3.25 Å", "Si3": "2 Pd at 2.49 Å, 3 Pt (2 at 2.49 and 1 at 2.50 Å) and 4 Sr at 3.30 Å [1 more Sr at 3.76 Å]"}, "shortest_distances_of_other_pairs_Å": {"Pt–Pt": 3.89}, "lowest_mixture_of_other_formulas": [{"formula": "SrPt2Si2", "space_group": "C2/c", "share_of_atoms": 0.75, "formation_energy_eV_per_atom": -1.004, "structure_is_from": "our own calculations"}, {"formula": "SrPd2Si2", "space_group": "I4/mmm", "share_of_atoms": 0.25, "formation_energy_eV_per_atom": -0.763, "structure_is_from": "the Materials Project"}], "energy_above_that_mixture_meV_per_atom": 1}, "structure": {"cell": {"a": 4.304, "c": 9.901}, "sites": [["Sr", "2g", 0, 0.5, 0.2542], ["Pd", "1a", 0, 0, 0], ["Pt", "1b", 0.5, 0.5, 0], ["Pt", "2g", 0, 0.5, 0.6219], ["Si", "1c", 0.5, 0.5, 0.5], ["Si", "1d", 0, 0, 0.5], ["Si", "2g", 0, 0.5, 0.8742]], "relaxed_in": "r²SCAN", "before_relaxation": {"source": "a calculated one from the Alexandria database", "space_group": "P-4m2", "cell": {"a": 4.31, "c": 10.039}, "sites": [["Sr", "2g", 0, 0.5, 0.2546], ["Pd", "1a", 0, 0, 0], ["Pt", "1b", 0.5, 0.5, 0], ["Pt", "2g", 0, 0.5, 0.6226], ["Si", "1c", 0.5, 0.5, 0.5], ["Si", "1d", 0, 0, 0.5], ["Si", "2g", 0, 0.5, 0.8732]]}}, "notes_on_the_results": {"notes": ["The relaxed crystal is itself among the listed phases, one from Alexandria.", "No lower state came from starting with parallel spins."]}, "run_times": {"relaxation_and_ground_state": ["The learned potential PET-MAD, first guess at the structure, which DFT may not use (10 atoms): 10 s on 4 vCPUs (AMD EPYC).", "r²SCAN single point, 5 runs (10 atoms): from 13 s (192 k-points, light settings) to 25 s (486 k-points) on 4 vCPUs (AMD EPYC), summing to 96 s.", "r²SCAN relaxation (10 atoms, 196 k-points, 5 steps): 34 s on 4 vCPUs (AMD EPYC).", "r²SCAN relaxation (10 atoms, 486 k-points, 4 steps): 16 s on 16 vCPUs (AMD EPYC).", "r²SCAN single point with band energies (10 atoms, 256 k-points, bands at 126 k-points): 17 s on 16 vCPUs (AMD EPYC).", "r²SCAN single point with density of states (10 atoms, 147 k-points, 1,176-point k-mesh for the density of states): 20 s on 4 vCPUs (AMD EPYC).", "r²SCAN+SOC single point with density of states (10 atoms, 147 k-points, 1,176-point k-mesh for the density of states): 37 s on 16 vCPUs (AMD EPYC).", "Together these used 29 vCPU-minutes."]}}